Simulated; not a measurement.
{"formula": "Na2PbI4", "space_group": "Cmmm", "property": "point defect", "of": {"defect": "interstitial I"}, "method": {"name": "r²SCAN+rVV10 supercell at one k-point, searched from several starting structures in PBEsol, corrected for its size, and set against HSE06's band edges", "program": "VASP 6.6.1, with our DFT code for the band edges and the permittivity, and pydefect 0.10.1 for the correction"}, "notes": ["Charges from +1 to −1 were calculated, in a supercell of 56 atoms whose images lie 12.8 Å apart. There, at one mean-value k-point, away from Γ, VASP relaxed nine defect structures with PBEsol, and then, with r²SCAN+rVV10, the best at each charge that the defect held. A relaxation stops, often at its first step in the second functional, once it is predicted to gain under 4 meV more in the first or 8 meV in the second, and that gain is counted. One that runs out of steps may have up to 50 meV left. The size correction (after Kumagai and Oba) uses a static permittivity of 6.7 to 13.7 by axis.", "I₂ is taken as no richer than at 1000 K and 1 bar, and all else is at 0 K.", "Each charge's spin was chosen at a k-point that splits degenerate levels, and in PBEsol unless another came close there, so a higher one may be the true one. Only its likeliest places were calculated, so a lower one may have been missed. Only the nearest neighbours are listed, so longer bonds may be left out. In such a compound of Pb, HSE06's gap may be too wide as well as too narrow, and the levels' depths err with it. The edges' error also passes into the formation energies of charged states, and of those with a shallow or localised carrier.", "The remaining notes are on the crystal's structure and ground state.", "Without spin–orbit coupling, the gap in r²SCAN+rVV10 of a halide of Tl or Pb is typically about 10% too narrow.", "With spin–orbit coupling a gap in r²SCAN+rVV10 is usually too narrow, so it needn't be nearer the real one than the gap without."], "caution": "Some of these results are doubtful; see the notes after them.", "structure": {"cell": {"a": 8.981, "b": 12.824, "c": 4.543}, "sites": [["Na", "4e", 0.25, 0.25, 0], ["Pb", "2c", 0.5, 0, 0.5], ["I", "4g", 0.2434, 0, 0], ["I", "4j", 0, 0.2481, 0.5]], "relaxed_in": "r²SCAN+rVV10", "starting_structure": "a calculated one from the Alexandria database"}, "values": {"host_band_gap_eV": 3.57, "stable_charges": [1, 0, -1], "transition_levels": [{"charges": "+1/0", "above_valence_band_eV": 1.28, "below_conduction_band_eV": 2.29}, {"charges": "0/-1", "above_valence_band_eV": 2.19, "below_conduction_band_eV": 1.38}], "formation_energy_with_fermi_level_at_valence_band_top_eV": {"+1": 1.43, "0": 2.71, "-1": 4.89}, "formation_energy_with_fermi_level_in_mid_gap_eV": 2.71, "growth_for_these_energies": {"favours_the_defect": "most", "chemical_potentials_from_elements_at_0_K_eV": {"I": -1.06}, "in_equilibrium_with": ["I₂ gas at 1000 K and 1 bar"]}, "opposite_growth": {"chemical_potentials_from_elements_at_0_K_eV": {"I": -1.1}, "in_equilibrium_with": ["elemental Pb", "solid PbI₂ from the Materials Project"], "adds_to_formation_energy_eV": 0.04}, "unpaired_electrons": {"+1": 0, "0": 1, "-1": 0}, "capture_of_a_carrier": {"charge_before": -1, "captures": "hole", "zero_phonon_line_eV": 2.19, "relaxation_energy_eV": 1.29, "mean_phonon_energy_meV": null, "huang_rhys_factor": null, "classical_barrier_to_nonradiative_capture_eV": null, "emission_peak_if_radiative_eV": 0.9, "emission_width_at_300_K_eV": 0.61}}, "ground_state": {"method": "r²SCAN+rVV10", "program": "our DFT code", "energy_above_hull_meV_per_atom": 2, "magnetic_order": "none"}, "notes_on_the_results": {"notes": ["Aligned by the mean electrostatic potential, HSE06's valence-band top lies 0.26 eV below r²SCAN+rVV10's, and its conduction-band bottom 0.12 eV above r²SCAN+rVV10's, whose gap is 3.18 eV with the supercell's settings. These values leave out spin–orbit coupling, which narrows the ground state's gap by 0.64 eV. Unless it is said below, a deep level stays put while those edges move, so its depth changes by that edge's shift.", "At a charge of −1, it has 2 Na at 2.83 Å, 2 Pb at 3.10 Å and 2 I at 3.38 Å, and 2 I atoms have moved 0.9 to 1.0 Å away from it. At a charge of 0, with one unpaired electron and 80% of the atoms' spin on two I, it has 3 I at 3.09 to 3.77 Å, 1 Pb at 3.13 Å and 2 Na at 3.42 to 3.47 Å, and one I atom has moved 1.7 Å away from it. At a charge of +1, it has 2 I at 2.79 to 3.31 Å and 1 Pb at 3.33 Å, and one I atom has moved 1.5 Å away from it.", "These energies put the crystal 2 meV per atom above its competing phases of other formulas, which is within the functional's error, so it is taken as level with them, which narrows the chemical potentials' range or fixes them. From its element at 0 K, whatever else that would form, it costs 1.06 eV less.", "At a charge of −1 the defect can capture a hole from the valence-band top, which frees 2.19 eV. The atoms then rearrange, by 84.2 amu^½ Å in mass-weighted distance, and give 1.29 eV to phonons, so the emission peaks at 0.90 eV. Of that relaxation, 0.19 eV is the correction for the cell's size, mostly for the ions' polarisation beyond it. The motion and its forces are only those within the cell. An atom moves by 1.5 Å or more, so that distance is too long if a like site lies nearer. By the forces that set off that motion, the phonons' mean energy is 8 meV, and so the Huang–Rhys factor is 161. That makes the band 0.24 eV wide at half its height in the cold, and 0.61 eV at 300 K. The two states' parabolas cross 0.16 eV up, which is the classical barrier to capture without light. Any error in HSE06's gap passes into these energies. One pair of parabolas doesn't describe so long a move, so the phonons' energy, the Huang–Rhys factor and the barrier can't be trusted. In our tests in GaN, this method's emission peaks were 0.15 to 0.9 eV too low.", "Not every starting structure settled in the search for a distortion that traps a hole at a charge of −1, so a lower state at a charge of 0 may have been missed.", "These further numbers aren't settled. At a charge of 0 the search for a trapped hole found one that is bound by 2.33 eV, but without the hole that structure relaxes in PBEsol to 0.17 eV below the counted one at −1. The distortion that traps the hole costs 0.51 eV, so that its light would peak at 0.73 eV."], "on_the_method": {"known_error": "This sort of defect wasn't checked systematically, but donors' levels deeper than 0.1 eV were 0.4 eV from measured ones on average, and anion vacancies' 0.6 eV; formation energies were 0.5 eV off for Schottky and Frenkel pairs, nearly all in halides, and a like calculation of neutral oxygen vacancies was 0.8 eV off."}}, "run_times": {"this_property": ["Our DFT code, r²SCAN single point, 2 runs (7 atoms): 7 s (32 k-points) and 9 s (144 k-points) on 4 vCPUs (Intel Xeon).", "Our DFT code, r²SCAN single point with band energies, 3 runs (7 atoms): from 6 s (105 k-points, bands at 4 k-points) to 9 s (32 k-points, bands at 64 k-points) on 4 vCPUs, summing to 22 s.", "Our DFT code, HSE06 single point with band energies (7 atoms, 36 k-points, bands at 5 k-points): 66 s on 16 vCPUs (Intel Xeon).", "Our DFT code, r²SCAN DFPT Γ-point phonons, permittivity and Born charges with their ground state (7 atoms, 32 k-points, 150-point k-mesh for the density and further k-points of its own for the field's response): 26 s on 16 vCPUs (Intel Xeon).", "pydefect, finite-size charge corrections, 17 runs: 2 to 3 s each on 4 vCPUs, summing to 39 s.", "Its runs, timed or not, include those on the perfect crystal, and any on an element, but not those behind its hull of competing phases."]}}